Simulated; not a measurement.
{"subject": "A step of wet etching: the Ge–Si bond of GeF₃–SiH₃, attacked in water by HO₂⁻, as an oxidant, with 3 further water molecules", "context": "The cluster is a free molecule that stands for one site of SiGe, with no lattice to hold it. The etchant is met in the SC-1 clean. Clusters and etchants are crossed systematically, so this needn't be a workable etch, and one step's rate isn't a film's etch rate.", "cluster_smiles": "[F][Ge:1]([F])([F])[SiH3:2]", "etchant_smiles": "[O-:3][OH:4]", "numbered_atoms": "1 is the centre, 2 leaves it, and 3 or an atom like it attacks, and parts from 4. Protons on N, O, S and halogens are free to move, so the names are of the starting forms.", "total_charge": -1, "method": {"search": "A learned potential (OrbMol-v2), with a correction for the solvent that we fitted to DFT, searched at random for the complexes, intermediates and saddles, with protons passing directly or by way of the other molecules. It kept only paths on which the named etchant breaks the named bond, though a water may bind the centre too, and which leave the cluster's other bonds whole. So an attack by another of the molecules, on another bond or on a capping group may be faster. Most of that search ran on a quicker network that we taught to copy the potential, which then refined the lowest. A further search sought only a 1,2-shift, in which the oxidant's O binds one end of the bond, and the other end moves on to it as the oxidant splits. All structures are closed shells, so no path by way of radicals, or of the solid's own electrons and holes, was searched.", "structures_and_vibrations": "B3LYP-D4 in PySCF, in a C-PCM continuum of water with SMD's radii (but at least 2 Å for metals), then converged the lowest candidates, followed each saddle downhill to both its ends by relaxations in short steps, and gave the vibrations, by differences of its forces. Its basis is def2-SVP on H to F, and def2-TZVP on heavier atoms without the main groups' f functions, with diffuse functions on N, chalcogens and halogens. Every structure, vibration and energy here is from DFT or beyond. ", "energies": "Final energies are single points by PySCF, in the def2-TZVPD basis with density fitting, in SMD's continuum of water at 25 °C, with SMD18's radii for Br and I and at least 2 Å for each metal. Elements past Kr have def2's scalar-relativistic core potentials, and there is no other relativity, no spin–orbit coupling and no counterpoise correction. The second continuum is C-PCM, with 1.2 times the van der Waals radii (1.32 Å for H, and at least 2.4 Å for metals) and no surface tensions. The values in a vacuum are on the same structures. There most ions with two or more negative charges don't bind their last electrons, which only the basis holds in. CCSD(T) is a composite estimate of its basis limit in a vacuum, with ωB97M-V's solvation energy added: Hartree–Fock in quadruple zeta, MP2's correlation extrapolated from triple and quadruple zeta (both by PySCF), and Psi4's DLPNO-CCSD(T) less its local MP2 in triple zeta, with its normal cut-offs, but for a tight one on pairs and looser ones on triples. The bases are jun-cc-pV(n+d)Z for H, B to F and Al to Cl, cc-pwCVnZ for the d block, and aug-cc-pwCVnZ less its highest diffuse shell for the heavier p block, with core potentials from Cu on. The d block's outer cores and the heavier p block's d shells are correlated, and other cores are frozen. On 14 small reactions of ours, the local approximation was 0.014 eV (0.6% of their mean size) from canonical CCSD(T) on average, and at most 0.04 eV (3%), and bound every complex a little too weakly.", "charges_and_bond_orders": "Charges, Wiberg's bond orders (both in intrinsic atomic orbitals) and frontier levels are ωB97M-V's in SMD. Atoms are numbered by their lines in that point's own structure, and angles are in degrees.", "free_energies": "A free energy adds to each method's energy the zero-point and thermal terms of a rigid rotor and harmonic oscillator, with Grimme's free-rotor entropy for soft modes, at 1 mol/L. Each state is the lowest arrangement that was found for it, with no symmetry number or entropy of conformers, so values are for one bond. Changes of conformer and of hydrogen bonds, the moves of protons away from an intermediate's centre or within the reactants' and products' complexes, and a metal's uptake of water are all taken to be fast.", "barriers_and_rates": "The barrier is the largest rise in free energy along the path, from the separate reactants, their complex, or any intermediate that is reached before that rise's top. B3LYP-D4, with estimated thermal terms, judges which minima off the path are so reached. But where such a minimum seemed deep enough to raise the barrier, and its way in lay within about 30 kJ/mol of that top, ωB97M-V at 25 °C settles it for all methods. Every method's barrier is along the path that is lowest by ωB97M-V, which needn't be its own lowest. Rates are Eyring's, with no tunnelling or recrossing. The continuum is that of pure water at 25 °C at every temperature, which is a rough stand-in for a hot or concentrated bath, and its own entropy is counted in the energy. Bringing molecules together costs a gas's entropy here, so a barrier from the separate reactants probably grows too fast with temperature, by roughly 15 kJ/mol in 100 K, and these rates give no reliable activation energy."}, "known_errors": "These calculations missed their check against measurements, in every method. On 31 measured rates of molecules in water, ωB97M-V's barriers are 13 kJ/mol (17%) off on average, which is over a hundredfold in rate. It orders 49 of 53 clearly different pairs of molecules' rates rightly, but its differences are about as far off as the measured ones are large. Against 19 etch rates of Si, Ge and their compounds, each taken as one site's barrier, it's 27 kJ/mol (30%) off, and orders only 16 of 21 clear pairs rightly, so it doesn't predict selectivities. Its 22 activation energies are 30 kJ/mol (51%) too low on average. No molecule tested an oxidation, fluoride's attack on Si, or any bond of Si or Ge but Si–O, and nothing tested HfO₂, ZrO₂, a low-k film or any III–V compound but AlN. For bonds of Ge, ωB97M-V rightly makes SiGe slower than Si in TMAH, but with a barrier 40 kJ/mol (46%) too high. That of Ge in H₂O₂ is 57 (83%) too high, which wrongly makes it slower than Si there, though it really etches far faster. In our oxidations by peroxides, ωB97M-V is on average 14 kJ/mol (about 12% of the barrier) above CCSD(T) at 100 highest saddles whose O–O is over 1.7 Å, by up to 49, but on average level with it at 292 shorter ones. So a barrier with a long O–O is probably too high, and its choice between two mechanisms with unlike O–O lengths is unreliable. The products' complex is the lowest oxidised form that was found, which may lie further steps beyond the last saddle. In our own tests, three new searches in place of the one, with an earlier and less thorough way of following them up, moved 102 barriers by 4 kJ/mol (6%) on average, 13 of them by over 10, and by at most 26. Converging and vibrating the structures again in a triple-zeta basis on every atom moved 21 smaller cases' barriers by 1.2 kJ/mol (1.4%) on average, and by at most 4. The forces leave out the grid's response. Adding it, on a finer grid, moved 34 structures' free energies by 0.3 kJ/mol on average (0.4% of a typical barrier), and by at most 3.", "separate_reactants": {"about": "The zero of every level is the cluster alone at 1 mol/L, and the etchant together with its waters at 1 mol/L, each in the continuum. The etchant's waters are arranged as in a further search, for forms with fewer hydrogen bonds, whose softer vibrations lower the free energy. ", "cluster": {"centre": "Ge2", "centre's_charge": 1.5, "centre's_neighbours": [{"atoms": "Ge2–Si5", "group": "SiH₃, which leaves", "length_ang": 2.409, "bond_order": 0.89, "charge": 0.5}, {"atoms": "Ge2–F1", "group": "F", "length_ang": 1.765, "bond_order": 0.65, "charge": -0.57, "hydrogen_bonds_accepted": 0, "angle_from_the_leaving_atom": 117}, {"atoms": "Ge2–F3", "group": "F", "length_ang": 1.765, "bond_order": 0.65, "charge": -0.57, "hydrogen_bonds_accepted": 0, "angle_from_the_leaving_atom": 117}, {"atoms": "Ge2–F4", "group": "F", "length_ang": 1.765, "bond_order": 0.65, "charge": -0.57, "hydrogen_bonds_accepted": 0, "angle_from_the_leaving_atom": 117}], "highest_filled_eV": -11.655, "lowest_empty_eV": 0.528}, "etchant_with_its_waters": {"molecules": "HO₂⁻ + 3 H₂O", "highest_filled_eV": -8.871, "imaginary_modes_counted_as_real_per_cm": ["54i"]}}, "mechanism": "oxidation in several steps", "lowest_path_found": [{"point": "held point 1", "what": "No lower saddle was found for this part, in which Si5–O6 forms and Ge2–Si5 breaks. In its place this is the structure relaxed with Ge2–O6 held apart, from which DFT falls to this part's other end when it's let go. But that descent doesn't close the held bond, and stops with those atoms still 5.05 Å apart.", "force_left_on_that_bond_eV_per_ang": 0.14, "free_energy_at_25_C_kJ_per_mol": {"ωB97M-V": 20.2, "PBE0-D3(BJ)": 25.4, "r²SCAN-D4": 19.1, "LC-ωPBE-D3(BJ)": 26.5, "ωB97M-V in C-PCM": 17.4}, "energy_without_thermal_terms_by_ωB97M-V_kJ_per_mol": -36.5, "centre": "Ge2", "centre's_charge": 1.46, "centre's_neighbours": [{"atoms": "Ge2–Si5", "group": "SiH₃, which leaves", "length_ang": 2.398, "bond_order": 0.9, "charge": 0.5}, {"atoms": "Ge2–F1", "group": "F", "length_ang": 1.766, "bond_order": 0.64, "charge": -0.57, "hydrogen_bonds_accepted": 0, "angle_from_the_leaving_atom": 121}, {"atoms": "Ge2–F3", "group": "F", "length_ang": 1.782, "bond_order": 0.61, "charge": -0.59, "hydrogen_bonds_accepted": 0, "angle_from_the_leaving_atom": 113}, {"atoms": "Ge2–F4", "group": "F", "length_ang": 1.772, "bond_order": 0.63, "charge": -0.56, "hydrogen_bonds_accepted": 1, "angle_from_the_leaving_atom": 122}, {"atoms": "Ge2–O6", "group": "O(O)", "length_ang": 3.855, "bond_order": 0, "charge": -0.55, "hydrogen_bonds_accepted": 3, "angle_from_the_leaving_atom": 68}]}, {"point": "intermediate 1", "what": "an intermediate with the bond broken and nothing in its place", "molecules": "GeF₃⁻ + SiH₄O₂ + 3 H₂O", "free_energy_at_25_C_kJ_per_mol": {"ωB97M-V": -129.2, "PBE0-D3(BJ)": -108.4, "r²SCAN-D4": -115.6, "LC-ωPBE-D3(BJ)": -93.6, "ωB97M-V in C-PCM": -142.1}, "energy_without_thermal_terms_by_ωB97M-V_kJ_per_mol": -209.2, "centre": "Ge2", "centre's_charge": 0.99, "centre's_neighbours": [{"atoms": "Ge2–Si5", "group": "SiH₃(O), which leaves", "length_ang": 5.286, "bond_order": 0, "charge": 1.02}, {"atoms": "Ge2–F1", "group": "F", "length_ang": 1.884, "bond_order": 0.56, "charge": -0.61, "hydrogen_bonds_accepted": 1, "angle_from_the_leaving_atom": 106}, {"atoms": "Ge2–F3", "group": "F", "length_ang": 1.884, "bond_order": 0.55, "charge": -0.6, "hydrogen_bonds_accepted": 1, "angle_from_the_leaving_atom": 44}, {"atoms": "Ge2–F4", "group": "F", "length_ang": 1.885, "bond_order": 0.55, "charge": -0.6, "hydrogen_bonds_accepted": 1, "angle_from_the_leaving_atom": 51}], "imaginary_modes_counted_as_real_per_cm": ["6i"]}, {"point": "saddle 1", "what": "Between the two ends of its descents, Ge2–O7 forms and O6–O7 breaks.", "unstable_mode_per_cm": "451i", "that_mode_mostly_changes": ["O6–O7", "Ge2–O7"], "free_energy_at_25_C_kJ_per_mol": {"ωB97M-V": -51.1, "PBE0-D3(BJ)": -52.2, "r²SCAN-D4": -93.0, "LC-ωPBE-D3(BJ)": -3.9, "ωB97M-V in C-PCM": -69.1}, "energy_without_thermal_terms_by_ωB97M-V_kJ_per_mol": -125.7, "centre": "Ge2", "centre's_charge": 1.09, "centre's_neighbours": [{"atoms": "Ge2–Si5", "group": "SiH₃(O), which leaves", "length_ang": 4.484, "bond_order": 0, "charge": 1.02}, {"atoms": "Ge2–F1", "group": "F", "length_ang": 1.838, "bond_order": 0.58, "charge": -0.63, "hydrogen_bonds_accepted": 0, "angle_from_the_leaving_atom": 70}, {"atoms": "Ge2–F3", "group": "F", "length_ang": 1.867, "bond_order": 0.53, "charge": -0.65, "hydrogen_bonds_accepted": 0, "angle_from_the_leaving_atom": 161}, {"atoms": "Ge2–F4", "group": "F", "length_ang": 1.868, "bond_order": 0.53, "charge": -0.61, "hydrogen_bonds_accepted": 1, "angle_from_the_leaving_atom": 96}, {"atoms": "Ge2–O7", "group": "OH(O)", "length_ang": 2.204, "bond_order": 0.41, "charge": -0.43, "hydrogen_bonds_accepted": 0, "angle_from_the_leaving_atom": 23}], "other_changing_bonds": [{"atoms": "O6–O7", "length_ang": 1.691, "bond_order": 0.72}]}, {"point": "the products' complex", "molecules": "GeSiH₆O₃F₃⁻ + 2 H₂O", "free_energy_at_25_C_kJ_per_mol": {"ωB97M-V": -505.5, "PBE0-D3(BJ)": -477.2, "r²SCAN-D4": -505.4, "LC-ωPBE-D3(BJ)": -495.6, "ωB97M-V in C-PCM": -519.4}, "energy_without_thermal_terms_by_ωB97M-V_kJ_per_mol": -594.7, "centre": "Ge2", "centre's_charge": 1.8, "centre's_neighbours": [{"atoms": "Ge2–Si5", "group": "SiH₃(O), which leaves", "length_ang": 3.156, "bond_order": 0, "charge": 1.03}, {"atoms": "Ge2–F1", "group": "F", "length_ang": 1.828, "bond_order": 0.52, "charge": -0.64, "hydrogen_bonds_accepted": 0}, {"atoms": "Ge2–F3", "group": "F", "length_ang": 1.843, "bond_order": 0.5, "charge": -0.63, "hydrogen_bonds_accepted": 0}, {"atoms": "Ge2–F4", "group": "F", "length_ang": 1.828, "bond_order": 0.52, "charge": -0.64, "hydrogen_bonds_accepted": 0}, {"atoms": "Ge2–O6", "group": "OH", "length_ang": 1.855, "bond_order": 0.61, "charge": -0.87, "hydrogen_bonds_accepted": 1}, {"atoms": "Ge2–O7", "group": "O(Si)", "length_ang": 1.847, "bond_order": 0.6, "charge": -1.02, "hydrogen_bonds_accepted": 0}, {"atoms": "Ge2–O10", "group": "OH₂", "length_ang": 2.066, "bond_order": 0.35, "charge": -0.7, "hydrogen_bonds_accepted": 0}]}], "barrier": {"at_25_C_kJ_per_mol": {"ωB97M-V": 78.1, "PBE0-D3(BJ)": 56.2, "r²SCAN-D4": 22.6, "LC-ωPBE-D3(BJ)": 89.7, "ωB97M-V in C-PCM": 73.0}, "range_over_the_methods_kJ_per_mol": 67.1, "that_range_as_percent_of_ωB97M-V's_barrier": 86, "by_ωB97M-V_it_runs": "from intermediate 1 to saddle 1", "its_parts_by_ωB97M-V_kJ_per_mol": {"energy_in_a_vacuum": 124.2, "the_continuum": -40.7, "zero_point_energy": -7.8, "thermal_enthalpy": 0.2, "minus_T_times_entropy": 2.2}, "the_same_rise_by_the_structures'_B3LYP-D4_kJ_per_mol": 52.6}, "rates": [{"celsius": 25, "barrier_by_ωB97M-V_kJ_per_mol": 78.1, "log10_of_the_rate_per_second_with_1_mol_per_L_of_etchant": {"ωB97M-V": -0.9, "PBE0-D3(BJ)": 2.9, "r²SCAN-D4": 8.8, "LC-ωPBE-D3(BJ)": -2.9, "ωB97M-V in C-PCM": 0.0}}, {"celsius": 80, "barrier_by_ωB97M-V_kJ_per_mol": 78.5, "log10_of_the_rate_per_second_with_1_mol_per_L_of_etchant": {"ωB97M-V": 1.3, "PBE0-D3(BJ)": 4.5, "r²SCAN-D4": 8.6, "LC-ωPBE-D3(BJ)": -0.4, "ωB97M-V in C-PCM": 2.0}}], "no_reactants'_complex": "By ωB97M-V at 25 °C, the lowest that was found lies above both the separate reactants and a saddle or held point that leads on from it, so it's left out, and the path starts from the separate reactants.", "another_path": {"mechanism": "oxidation in several steps", "points": ["held point 1", "intermediate 1", {"point": "saddle 2", "what": "Between the two ends of its descents, Ge2–Si5 forms, Ge2–O6 forms, Si5–O7 breaks, H14 moves from O9 to O7, H18 moves from O10 to O9 and H20 moves from O6 to O10.", "unstable_mode_per_cm": "228i", "that_mode_mostly_changes": ["O7–H14", "O9–H14"], "free_energy_at_25_C_kJ_per_mol": {"ωB97M-V": 15.1, "PBE0-D3(BJ)": 12.0, "r²SCAN-D4": -4.8, "LC-ωPBE-D3(BJ)": 26.8, "ωB97M-V in C-PCM": 6.6}, "energy_without_thermal_terms_by_ωB97M-V_kJ_per_mol": -67.1, "centre": "Ge2", "centre's_charge": 1.29, "centre's_neighbours": [{"atoms": "Ge2–Si5", "group": "SiH₃(O), which leaves", "length_ang": 2.508, "bond_order": 0.71, "charge": 0.58}, {"atoms": "Ge2–F1", "group": "F", "length_ang": 1.881, "bond_order": 0.49, "charge": -0.66, "hydrogen_bonds_accepted": 0, "angle_from_the_leaving_atom": 108}, {"atoms": "Ge2–F3", "group": "F", "length_ang": 1.843, "bond_order": 0.54, "charge": -0.59, "hydrogen_bonds_accepted": 1, "angle_from_the_leaving_atom": 121}, {"atoms": "Ge2–F4", "group": "F", "length_ang": 1.817, "bond_order": 0.58, "charge": -0.61, "hydrogen_bonds_accepted": 0, "angle_from_the_leaving_atom": 137}, {"atoms": "Ge2–O6", "group": "O(O)", "length_ang": 2.062, "bond_order": 0.41, "charge": -0.55, "hydrogen_bonds_accepted": 2, "angle_from_the_leaving_atom": 74}], "other_changing_bonds": [{"atoms": "Si5–O7", "length_ang": 1.914, "bond_order": 0.39}, {"atoms": "O7–H14", "length_ang": 1.335, "bond_order": 0.32}, {"atoms": "O9–H14", "length_ang": 1.115, "bond_order": 0.52}, {"atoms": "O10–H18", "length_ang": 1.684, "bond_order": 0.13}]}, {"point": "intermediate 2", "what": "an adduct", "molecules": "GeSiH₄O₂F₃⁻ + 3 H₂O", "free_energy_at_25_C_kJ_per_mol": {"ωB97M-V": -36.4, "PBE0-D3(BJ)": -32.9, "r²SCAN-D4": -42.7, "LC-ωPBE-D3(BJ)": -32.6, "ωB97M-V in C-PCM": -47.7}, "energy_without_thermal_terms_by_ωB97M-V_kJ_per_mol": -114.6, "centre": "Ge2", "centre's_charge": 1.42, "centre's_neighbours": [{"atoms": "Ge2–Si5", "group": "SiH₃, which leaves", "length_ang": 2.392, "bond_order": 0.9, "charge": 0.4}, {"atoms": "Ge2–F1", "group": "F", "length_ang": 1.868, "bond_order": 0.49, "charge": -0.65, "hydrogen_bonds_accepted": 0, "angle_from_the_leaving_atom": 92}, {"atoms": "Ge2–F3", "group": "F", "length_ang": 1.8, "bond_order": 0.59, "charge": -0.6, "hydrogen_bonds_accepted": 0, "angle_from_the_leaving_atom": 121}, {"atoms": "Ge2–F4", "group": "F", "length_ang": 1.925, "bond_order": 0.41, "charge": -0.63, "hydrogen_bonds_accepted": 1, "angle_from_the_leaving_atom": 94}, {"atoms": "Ge2–O6", "group": "O(O)", "length_ang": 1.849, "bond_order": 0.68, "charge": -0.53, "hydrogen_bonds_accepted": 0, "angle_from_the_leaving_atom": 128}]}, {"point": "saddle 3", "what": "Between the two ends of its descents, Ge2–O9 forms, Si5–O6 forms, Si5–O7 forms, Ge2–Si5 breaks and O6–O7 breaks.", "unstable_mode_per_cm": "121i", "that_mode_mostly_changes": ["Si5–O7", "Si5–O6"], "free_energy_at_25_C_kJ_per_mol": {"ωB97M-V": 18.1, "PBE0-D3(BJ)": 21.5, "r²SCAN-D4": 4.9, "LC-ωPBE-D3(BJ)": 34.9, "ωB97M-V in C-PCM": 1.7}, "energy_without_thermal_terms_by_ωB97M-V_kJ_per_mol": -54.7, "centre": "Ge2", "centre's_charge": 1.41, "centre's_neighbours": [{"atoms": "Ge2–Si5", "group": "SiH₃(O), which leaves", "length_ang": 2.449, "bond_order": 0.75, "charge": 0.54}, {"atoms": "Ge2–F1", "group": "F", "length_ang": 1.833, "bond_order": 0.52, "charge": -0.63, "hydrogen_bonds_accepted": 0, "angle_from_the_leaving_atom": 111}, {"atoms": "Ge2–F3", "group": "F", "length_ang": 1.805, "bond_order": 0.58, "charge": -0.61, "hydrogen_bonds_accepted": 0, "angle_from_the_leaving_atom": 120}, {"atoms": "Ge2–F4", "group": "F", "length_ang": 1.792, "bond_order": 0.59, "charge": -0.6, "hydrogen_bonds_accepted": 0, "angle_from_the_leaving_atom": 132}, {"atoms": "Ge2–O6", "group": "O(O)(Si)", "length_ang": 2.035, "bond_order": 0.45, "charge": -0.56, "hydrogen_bonds_accepted": 0, "angle_from_the_leaving_atom": 57}, {"atoms": "Ge2–O9", "group": "OH₂", "length_ang": 3.017, "bond_order": 0.05, "charge": -0.81, "hydrogen_bonds_accepted": 0, "angle_from_the_leaving_atom": 73}], "other_changing_bonds": [{"atoms": "Si5–O6", "length_ang": 2.165, "bond_order": 0.26}, {"atoms": "Si5–O7", "length_ang": 3.477, "bond_order": 0.04}, {"atoms": "O6–O7", "length_ang": 1.494, "bond_order": 0.89}]}, "the products' complex"], "barrier_at_25_C_kJ_per_mol": {"ωB97M-V": 158.5, "PBE0-D3(BJ)": 142.4, "r²SCAN-D4": 131.4, "LC-ωPBE-D3(BJ)": 141.5, "ωB97M-V in C-PCM": 158.6}}, "other_minima": [{"point": "intermediate 3", "what": "an intermediate with the bond broken and nothing in its place", "molecules": "GeF₃⁻ + SiH₄O + H₂O₂ + 2 H₂O", "free_energy_at_25_C_kJ_per_mol": {"ωB97M-V": -140.4, "PBE0-D3(BJ)": -121.0, "r²SCAN-D4": -126.6, "LC-ωPBE-D3(BJ)": -106.5, "ωB97M-V in C-PCM": -152.0}, "energy_without_thermal_terms_by_ωB97M-V_kJ_per_mol": -222.3, "centre": "Ge2", "centre's_charge": 1.0, "centre's_neighbours": [{"atoms": "Ge2–Si5", "group": "SiH₃(O), which leaves", "length_ang": 6.869, "bond_order": 0, "charge": 1.04}, {"atoms": "Ge2–F1", "group": "F", "length_ang": 1.891, "bond_order": 0.54, "charge": -0.6, "hydrogen_bonds_accepted": 1, "angle_from_the_leaving_atom": 79}, {"atoms": "Ge2–F3", "group": "F", "length_ang": 1.882, "bond_order": 0.56, "charge": -0.6, "hydrogen_bonds_accepted": 1, "angle_from_the_leaving_atom": 52}, {"atoms": "Ge2–F4", "group": "F", "length_ang": 1.883, "bond_order": 0.56, "charge": -0.6, "hydrogen_bonds_accepted": 1, "angle_from_the_leaving_atom": 43}]}], "ways_into_side_wells": [{"from": "intermediate 1", "to": "an intermediate with the bond broken and nothing in its place", "point": "saddle 4", "what": "Between the two ends of its descents, Si5–O8 forms, H14 moves from O8 to O6 and H17 moves from O6 to O10.", "unstable_mode_per_cm": "863i", "that_mode_mostly_changes": ["O10–H17", "O8–H14", "O6–H17", "O6–H14"], "free_energy_at_25_C_kJ_per_mol": {"ωB97M-V": -56.4, "PBE0-D3(BJ)": -47.2, "r²SCAN-D4": -64.3, "LC-ωPBE-D3(BJ)": -27.0, "ωB97M-V in C-PCM": -67.0}, "energy_without_thermal_terms_by_ωB97M-V_kJ_per_mol": -127.6, "centre": "Ge2", "centre's_charge": 0.99, "centre's_neighbours": [{"atoms": "Ge2–Si5", "group": "SiH₃(O)(O), which leaves", "length_ang": 6.701, "bond_order": 0, "charge": 1.03}, {"atoms": "Ge2–F1", "group": "F", "length_ang": 1.891, "bond_order": 0.55, "charge": -0.61, "hydrogen_bonds_accepted": 1, "angle_from_the_leaving_atom": 34}, {"atoms": "Ge2–F3", "group": "F", "length_ang": 1.859, "bond_order": 0.59, "charge": -0.64, "hydrogen_bonds_accepted": 0, "angle_from_the_leaving_atom": 90}, {"atoms": "Ge2–F4", "group": "F", "length_ang": 1.901, "bond_order": 0.53, "charge": -0.6, "hydrogen_bonds_accepted": 1, "angle_from_the_leaving_atom": 58}], "other_changing_bonds": [{"atoms": "Si5–O8", "length_ang": 1.882, "bond_order": 0.42}, {"atoms": "O6–H14", "length_ang": 1.129, "bond_order": 0.5}, {"atoms": "O6–H17", "length_ang": 1.175, "bond_order": 0.45}, {"atoms": "O8–H14", "length_ang": 1.298, "bond_order": 0.34}, {"atoms": "O10–H17", "length_ang": 1.246, "bond_order": 0.39}]}, {"from": "an intermediate with the bond broken and nothing in its place", "to": "intermediate 3", "point": "saddle 5", "what": "Between the two ends of its descents, Si5–O7 breaks, H14 moves from O8 to O10 and H19 moves from O10 to O7.", "unstable_mode_per_cm": "685i", "that_mode_mostly_changes": ["O10–H14", "O8–H14"], "free_energy_at_25_C_kJ_per_mol": {"ωB97M-V": -50.7, "PBE0-D3(BJ)": -32.4, "r²SCAN-D4": -52.2, "LC-ωPBE-D3(BJ)": -15.8, "ωB97M-V in C-PCM": -52.9}, "energy_without_thermal_terms_by_ωB97M-V_kJ_per_mol": -131.3, "centre": "Ge2", "centre's_charge": 1.0, "centre's_neighbours": [{"atoms": "Ge2–Si5", "group": "SiH₃(O)(O), which leaves", "length_ang": 4.937, "bond_order": 0, "charge": 1.03}, {"atoms": "Ge2–F1", "group": "F", "length_ang": 1.915, "bond_order": 0.51, "charge": -0.59, "hydrogen_bonds_accepted": 2, "angle_from_the_leaving_atom": 60}, {"atoms": "Ge2–F3", "group": "F", "length_ang": 1.857, "bond_order": 0.59, "charge": -0.64, "hydrogen_bonds_accepted": 0, "angle_from_the_leaving_atom": 116}, {"atoms": "Ge2–F4", "group": "F", "length_ang": 1.89, "bond_order": 0.55, "charge": -0.6, "hydrogen_bonds_accepted": 1, "angle_from_the_leaving_atom": 42}], "other_changing_bonds": [{"atoms": "Si5–O7", "length_ang": 1.993, "bond_order": 0.35}, {"atoms": "O7–H19", "length_ang": 1.515, "bond_order": 0.21}, {"atoms": "O8–H14", "length_ang": 1.182, "bond_order": 0.45}, {"atoms": "O10–H14", "length_ang": 1.244, "bond_order": 0.39}, {"atoms": "O10–H19", "length_ang": 1.04, "bond_order": 0.63}]}], "net_reaction": {"about": "That bond's reaction with the neutral reagent, between separate molecules in the continuum with no explicit water, each at 1 mol/L but for water, which is pure. The path's own products may differ from these, as by taking up water. Against eight measured equilibria, ωB97M-V's net reactions are 28 kJ/mol (109%) too favourable for the four in which HF replaces a borate's OH, and 6 (47%) off on average for the rest.", "smiles": "OO + [F][Ge]([F])([F])[SiH3] >> O + [F][Ge]([F])([F])[O][SiH3]", "free_energy_at_25_C_kJ_per_mol": {"ωB97M-V": -400.3, "PBE0-D3(BJ)": -384.4, "r²SCAN-D4": -396.6, "LC-ωPBE-D3(BJ)": -399.8, "CCSD(T)": -413.7, "ωB97M-V in C-PCM": -401.5}, "energy_without_thermal_terms_by_ωB97M-V_kJ_per_mol": -414.6}, "other_saddles_or_held_points": {"about": "These are the structures' own B3LYP-D4 energies, with no thermal terms, above the separate reactants. None is on the paths above.", "list": [{"between": ["the products' complex", "intermediate 3"], "is_a_saddle": true, "energy_kJ_per_mol": -140.9, "changing_bonds_ang": ["Ge–O 2.24", "O–O 1.68"]}, {"between": ["intermediate 2", "an adduct"], "is_a_saddle": true, "energy_kJ_per_mol": -95.4, "changing_bonds_ang": ["Ge–O 3.16"]}, {"between": ["an adduct", "an adduct"], "is_a_saddle": true, "energy_kJ_per_mol": -76.2, "changing_bonds_ang": ["Ge–O 2.84"]}, {"between": ["an adduct", "an adduct"], "is_a_saddle": true, "energy_kJ_per_mol": -61.4, "changing_bonds_ang": ["Ge–O 2.08", "O–H 1.47", "O–H 1.05", "O–H 1.22", "O–H 1.20", "O–H 1.05", "O–H 1.47"]}, {"between": ["an adduct", "an adduct"], "is_a_saddle": true, "energy_kJ_per_mol": -47.3, "changing_bonds_ang": ["O–H 1.29", "O–H 1.14", "O–H 1.42", "O–H 1.07"]}, {"between": ["the products' complex", "an adduct"], "is_a_saddle": true, "energy_kJ_per_mol": -46.8, "changing_bonds_ang": ["Ge–Si 2.50", "Si–O 2.22", "O–O 1.68"]}, {"between": ["the reactants' complex", "intermediate 2"], "is_a_saddle": false, "energy_kJ_per_mol": -30.9, "changing_bonds_ang": ["Ge–O 3.46"]}, {"between": ["the reactants' complex", "an adduct"], "is_a_saddle": false, "energy_kJ_per_mol": -24.6, "changing_bonds_ang": ["Ge–O 3.46"]}]}, "starts_in_the_search": 12330, "doubts": ["Some of these results are doubtful; see the notes after them."], "series": ["Ge–SiH₃, with F or SiH₃ on the centre, in which what changes is the number of SiH₃ groups on the centre", "Ge–SiH₃, with H or F on the centre, in which what changes is the number of F groups on the centre", "Ge–SiH₃, with OH or F on the centre, in which what changes is the number of F groups on the centre", "MF₃–M′H₃, in which what changes is the elements M and M′", "GeF₃–SiH₃ with each etchant"], "structures_ang": {"the separate cluster": ["F 1.167 -0.779 1.981", "Ge 0.821 0.247 0.587", "F 0.825 1.839 1.349", "F 2.397 0.262 -0.208", "Si -1.084 -0.326 -0.771", "H -0.753 -1.654 -1.324", "H -1.152 0.745 -1.784", "H -2.221 -0.335 0.171"], "held point 1": ["F -0.195 1.982 -2.431", "Ge 1.026 1.976 -1.155", "F 2.024 3.318 -1.770", "F 2.079 0.650 -1.678", "Si 0.410 2.266 1.145", "O -0.576 -1.215 0.299", "O -0.686 -0.029 -0.550", "O 2.053 -1.571 0.258", "O -2.010 -0.554 2.402", "O -1.403 -3.259 -1.168", "H 0.781 1.010 1.819", "H -1.038 2.544 1.119", "H 1.202 3.424 1.611", "H -0.987 -0.383 -1.404", "H 2.326 -0.904 -0.392", "H 1.056 -1.457 0.301", "H -1.475 -0.818 1.589", "H -2.895 -0.913 2.245", "H -0.614 -3.576 -1.631", "H -1.077 -2.491 -0.607"], "intermediate 1": ["F -2.132 1.911 -1.789", "Ge -1.099 3.003 -0.654", "F -1.300 1.804 0.785", "F 0.501 2.174 -1.207", "Si 2.061 -0.238 2.074", "O 1.447 -1.251 0.863", "O 0.410 -2.077 1.464", "O -1.664 -0.777 -2.145", "O 1.068 -0.422 -1.811", "O -1.743 -0.875 0.614", "H 0.987 0.629 2.601", "H 2.645 -1.058 3.158", "H 3.094 0.535 1.350", "H 1.205 -0.805 -0.920", "H -1.784 -0.964 -0.371", "H -0.677 -0.754 -2.129", "H -1.909 0.172 -2.122", "H 0.923 0.531 -1.630", "H -1.599 0.088 0.745", "H -0.435 -1.626 1.124"], "saddle 1": ["F 3.231 0.661 -0.782", "Ge 1.632 1.025 -1.613", "F 2.460 1.425 -3.238", "F 1.357 -0.753 -2.112", "Si 1.008 0.388 2.782", "O -0.100 -0.037 1.612", "O 0.489 0.784 0.257", "O -0.169 -2.141 -0.248", "O -1.964 1.362 -0.515", "O -2.531 -1.188 -1.276", "H 0.584 -0.363 3.991", "H 0.974 1.845 3.052", "H 2.384 -0.009 2.397", "H -0.432 1.080 -0.053", "H -0.114 -1.514 0.506", "H 0.418 -1.739 -0.921", "H -2.253 0.464 -0.826", "H -1.975 1.923 -1.306", "H -1.722 -1.621 -0.899", "H -3.277 -1.592 -0.807"], "the products' complex": ["F -0.042 2.257 -1.734", "Ge -0.015 0.636 -0.890", "F 0.198 -0.197 -2.521", "F -1.821 0.421 -1.076", "Si 3.019 0.201 -1.641", "O -0.322 1.359 0.790", "O 1.810 0.603 -0.613", "O -2.198 -1.855 1.276", "O -2.259 0.573 2.449", "O -0.064 -1.280 -0.119", "H 3.008 -1.243 -1.998", "H 4.303 0.488 -0.948", "H 2.990 0.992 -2.899", "H 0.526 1.534 1.225", "H -2.042 -2.539 1.945", "H -0.883 -1.521 0.430", "H -2.321 -1.008 1.783", "H -1.549 0.919 1.839", "H -3.046 1.103 2.254", "H 0.708 -1.443 0.447"], "saddle 2": ["F 3.400 0.830 -0.326", "Ge 1.880 -0.268 -0.176", "F 1.376 0.622 1.356", "F 2.923 -1.537 0.604", "Si 0.545 -0.039 -2.286", "O 0.333 -1.619 -0.002", "O -0.503 -1.047 -1.042", "O -0.782 2.251 1.014", "O -2.145 0.139 0.326", "O -1.348 -1.628 2.108", "H 0.980 -1.189 -3.123", "H -0.792 0.495 -2.711", "H 1.399 1.085 -2.847", "H -1.433 -0.362 -0.371", "H 0.069 1.782 1.160", "H -0.612 2.867 0.284", "H -1.699 1.018 0.567", "H -2.045 -0.438 1.144", "H -0.923 -1.255 2.896", "H -0.623 -1.705 1.427"], "intermediate 2": ["F -0.742 1.975 2.055", "Ge 0.339 1.736 0.551", "F 0.866 3.448 0.715", "F 1.372 1.702 -1.074", "Si 1.565 -0.037 1.587", "O -1.063 1.605 -0.648", "O -2.395 1.553 -0.100", "O -0.347 -2.164 -0.815", "O -2.357 -1.026 0.614", "O 1.014 -0.516 -2.510", "H 2.397 0.579 2.650", "H 2.426 -0.730 0.602", "H 0.596 -0.979 2.192", "H -2.472 0.591 0.161", "H 0.179 -1.574 -1.413", "H 0.307 -2.644 -0.286", "H -3.149 -1.528 0.372", "H -1.618 -1.443 0.099", "H 1.194 0.318 -2.013", "H 1.888 -0.866 -2.740"], "saddle 3": ["F 2.075 1.872 -2.338", "Ge 0.496 1.491 -1.490", "F -0.378 2.847 -2.300", "F 0.060 0.202 -2.657", "Si 0.784 1.486 0.942", "O -1.003 1.030 -0.193", "O -2.425 0.591 -0.056", "O -0.038 -2.595 -0.321", "O 2.117 -0.952 -0.778", "O -1.872 -1.613 1.483", "H 0.625 0.223 1.694", "H 0.121 2.632 1.611", "H 2.249 1.796 1.055", "H -2.845 1.385 0.320", "H 0.189 -3.494 -0.044", "H -0.681 -2.270 0.358", "H 2.698 -0.984 -0.004", "H 1.367 -1.556 -0.558", "H -1.395 -1.301 2.267", "H -2.144 -0.789 1.012"], "intermediate 3": ["F -2.030 0.883 -2.612", "Ge -0.597 2.017 -3.100", "F 0.663 0.654 -2.790", "F -0.447 2.639 -1.329", "Si 1.668 -0.398 2.919", "O -2.132 -1.585 -1.629", "O -1.521 -1.479 -0.328", "O 1.331 0.242 1.432", "O 1.072 -1.266 -0.907", "O -1.102 1.076 0.793", "H 1.516 0.622 3.989", "H 0.773 -1.543 3.229", "H 3.072 -0.864 2.871", "H -2.100 -0.656 -1.970", "H 1.318 -0.767 -0.096", "H -1.419 0.240 0.385", "H 0.409 0.601 1.253", "H -0.538 -1.504 -0.541", "H -0.918 1.666 0.030", "H 0.982 -0.577 -1.601"], "saddle 4": ["F 2.276 -0.875 -1.655", "Ge 3.893 -1.149 -0.714", "F 4.270 0.672 -0.727", "F 3.010 -1.003 0.963", "Si -2.661 0.158 -0.235", "O -0.931 -0.379 1.830", "O -1.939 0.569 1.324", "O -1.612 -1.402 -0.156", "O 0.839 1.365 -1.241", "O 1.125 0.804 1.346", "H -1.958 0.594 -1.480", "H -3.877 -0.682 -0.469", "H -3.406 1.469 0.047", "H -1.070 -1.118 0.988", "H -2.131 -2.219 -0.111", "H -0.082 1.208 -1.508", "H 0.083 0.181 1.628", "H 1.326 0.552 -1.510", "H 1.856 0.138 1.277", "H 0.990 1.117 0.402"], "saddle 5": ["F -1.792 0.123 1.556", "Ge -2.450 -1.673 1.656", "F -1.350 -2.029 3.109", "F -1.132 -2.272 0.441", "Si -0.212 -0.068 -2.442", "O 1.205 -1.043 0.032", "O 1.185 -0.022 -1.022", "O 0.722 0.575 2.111", "O -1.410 0.370 -1.336", "O 1.251 2.118 0.343", "H 0.753 0.964 -2.944", "H 0.120 -1.520 -2.575", "H -1.185 0.018 -3.624", "H 0.985 1.446 1.356", "H -0.267 0.480 2.066", "H 2.153 2.473 0.408", "H 1.028 -0.187 1.540", "H -1.189 0.388 -0.390", "H 1.281 1.315 -0.316", "H 0.306 -1.457 0.031"]}, "notes_on_the_results": {"doubts": ["Another path's highest level is nearly as low, and its barrier differs by over 10 kJ/mol. Which of the two is taken is uncertain.", "By ωB97M-V, the way into intermediate 3 is within 4 kJ/mol of the highest top still to be crossed, so it's uncertain whether that minimum is reached. With it the barrier is 89 kJ/mol."]}, "run_times": ["search by a learned potential (OrbMol-v2) plus a model of solvation, 5 runs (12 to 20 atoms): 128 to 1,166 s each on 16 vCPUs (AMD EPYC, Intel Xeon).", "convergence of saddles, with the descents to their ends, by B3LYP-D4 in C-PCM water, in PySCF, 15 runs (20 atoms): 243 to 997 s each on 8 vCPUs (AMD EPYC, Intel Xeon).", "relaxation of the lowest candidates by B3LYP-D4 in C-PCM water, in PySCF, 6 runs (20 atoms): 312 to 404 s each on 8 vCPUs (AMD EPYC, Intel Xeon).", "search by a learned potential (OrbMol-v2) plus a model of solvation, 2 runs (20 atoms): 340 to 415 s each on 32 vCPUs (AMD EPYC, Intel Xeon).", "vibrations by B3LYP-D4 in C-PCM water, in PySCF, 11 runs (20 atoms): 324 to 812 s each on 16 vCPUs (AMD EPYC, Intel Xeon).", "def2-TZVPD single points in PySCF, in four functionals in SMD water, and in ωB97M-V also in C-PCM and a vacuum, 24 runs (3 to 20 atoms): 18 to 844 s each on 4 vCPUs (AMD EPYC, Intel Xeon).", "relaxed scan of a bond by B3LYP-D4 in C-PCM water, in PySCF, 2 runs (20 atoms): 535 to 6,164 s each on 8 vCPUs (AMD EPYC, Intel Xeon).", "search by a learned potential (OrbMol-v2) plus a model of solvation, 4 runs (3 to 9 atoms): 10 to 167 s each on 4 vCPUs (AMD EPYC).", "relaxation of the lowest candidates by B3LYP-D4 in C-PCM water, in PySCF, 6 runs (3 to 12 atoms): 17 to 457 s each on 4 vCPUs (AMD EPYC).", "vibrations by B3LYP-D4 in C-PCM water, in PySCF, 6 runs (3 to 12 atoms): 7 to 179 s each on 4 vCPUs (AMD EPYC, Intel Xeon).", "search by a learned potential (OrbMol-v2) plus a model of solvation, with no result as it stopped with an error: 42 s on 16 vCPUs (Intel Xeon)."]}